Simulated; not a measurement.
{"formula": "Sr4ZrTi3O12", "space_group": "P4/mmm", "property": "band gap", "method": {"name": "HSE06, without phonons or spin–orbit coupling, but for the values that name the coupling", "program": "dft", "known_error": "In our tests on 25 oxides of early transition metals to which it gave 2 to 4 eV, HSE06 missed the measured gap, mostly an edge of absorption, by 0.4 eV on average, and was usually too wide."}, "notes": ["Whether the gap is direct is left open, since the calculated cell is nearly 4 copies of a smaller one, whose bands it folds together."], "caution": "The crystal's structure or ground state is in some doubt; see the notes after the results.", "values": {"band_gap_eV": 3.31, "gap_type": null, "least_direct_gap_eV": null, "band_gap_with_spin_orbit_eV": 3.3}, "structure": {"cell": {"a": 3.984, "c": 15.821}, "sites": [["Sr", "2g", 0, 0, 0.1355], ["Sr", "2g", 0, 0, 0.3783], ["Zr", "1c", 0.5, 0.5, 0], ["Ti", "1d", 0.5, 0.5, 0.5], ["Ti", "2h", 0.5, 0.5, 0.2552], ["O", "2e", 0, 0.5, 0.5], ["O", "2f", 0, 0.5, 0], ["O", "2h", 0.5, 0.5, 0.134], ["O", "2h", 0.5, 0.5, 0.3779], ["O", "4i", 0, 0.5, 0.2555]], "relaxed_in": "r²SCAN", "starting_structure": "a calculated one from the Materials Project"}, "ground_state": {"method": "r²SCAN", "program": "dft", "energy_above_hull_meV_per_atom": 34, "band_gap_eV": 2.23, "magnetic_order": "none"}, "notes_on_the_results": {"notes": ["The gap with spin–orbit coupling is HSE06's, less the 0.01 eV that the coupling takes from the gap in r²SCAN on this structure.", "The remaining notes are on the crystal's structure and ground state.", "Another structure of this formula, one from the Materials Project in space group Pmmm, lies 8 meV per atom below the crystal."]}, "run_times": {"this_property": ["HSE06 single point with band energies (20 atoms, 36 k-points, bands at 3 k-points): 16 s on 16 vCPUs (AMD EPYC).", "r²SCAN+SOC single point with band energies (20 atoms, 32 k-points, with a search for the band edges over many further k-points): 11 s on 16 vCPUs (AMD EPYC).", "Together these used 7.2 vCPU-minutes.", "Of these, the runs added for a study of the band edges with spin–orbit coupling (methods run: r²SCAN+SOC) used 2.9 vCPU-minutes.", "A calculation may also rest on runs that weren't added for it."]}}